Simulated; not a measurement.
{"series": "Core levels after a step on α-cristobalite SiO₂(101) with 4.9 single silanols per nm²: first ZrL₄ binds at O–H and loses L as HL; and in this step O₃ enters a C–H bond of the grafted group's L", "what_changes": "the ligand L", "about": "These values are gathered from the members' own records, and the series may have further members that aren't given here. A pair of members is compared in the methods that have both. The methods disagree on it if two put it in opposite orders, each by more than any stated margin, and it's otherwise too close to tell if one is within that margin. Signs are counted likewise. A percentage is null where the mean size is within the margin. Agreement between methods doesn't show that they're right.", "quantities": [{"quantity": "Zr 3d5/2 binding energy from the clean face's vacuum level, in eV", "methods_and_checks": ["Plane-wave PAW DFT in VASP 6.6.1, as the difference of total energies with and without a core hole, corrected on a surface for the hole's periodic images. Each functional takes the same structure, which r²SCAN+rVV10 in our DFT code relaxed, mostly from a learned potential's proposal. Each element's binding energies are tied to one measured line, so the functionals' agreement on their size shows little, and it's their changes between members that test them. The runs have a frozen core, and on our test molecules r²SCAN's 2p shifts of Al, Si, P and S were on average 6 to 7% larger than all-electron PySCF's, by up to 0.6 eV, and some metals' were off by as large a share or more. A small shift whose initial- and final-state parts nearly cancel can be off by a larger one. A member with unlike atoms of an element gives the sort that its note names. Unless the quantity names an element, that atom can be of another element from one member to the next, as the one that binds comes first. Outside metals each face has its own zero, its vacuum level, so a change of binding energy between faces includes that of their potentials, and spectra wouldn't show it as it stands. Members can differ in their site and coverage, and their own records have the known errors."], "members": [{"member": "NEtMe", "note": "3d5/2 of Zr in C9H24N3O3Zr, bonded to 3 N, and to 2 O of the surface; its sort is unchecked against measurements", "r²SCAN": 185.99, "HSE06": 186.02, "PBEsol": 185.67}, {"member": "NMe₂", "note": "3d5/2 of Zr in C6H18N3O3Zr, bonded to 3 N, and to 2 O of the surface; its own record has a doubt; its sort is unchecked against measurements", "r²SCAN": 186.45, "HSE06": 186.47, "PBEsol": 186.12}], "agreement": {"margin": 0.1, "all methods": {"on_each_member's_sign": {"agree": 2, "disagree": 0}, "on_each_pair's_order": {"agree": 1, "disagree": 0}}, "HSE06 against r²SCAN": {"on_each_member's_sign": {"agree": 2, "disagree": 0}, "on_each_pair's_order": {"agree": 1, "disagree": 0}, "mean_difference": 0.025, "mean_absolute_difference_as_percent_of_the_mean_size": 0.0, "mean_absolute_difference_in_changes_between_members_as_percent_of_their_mean_size": 2.2}, "PBEsol against r²SCAN": {"on_each_member's_sign": {"agree": 2, "disagree": 0}, "on_each_pair's_order": {"agree": 1, "disagree": 0}, "mean_difference": -0.325, "mean_absolute_difference_as_percent_of_the_mean_size": 0.2, "mean_absolute_difference_in_changes_between_members_as_percent_of_their_mean_size": 2.2}}}, {"quantity": "O 1s binding energy from the clean face's vacuum level, in eV", "methods_and_checks": ["Plane-wave PAW DFT in VASP 6.6.1, as the difference of total energies with and without a core hole, corrected on a surface for the hole's periodic images. Each functional takes the same structure, which r²SCAN+rVV10 in our DFT code relaxed, mostly from a learned potential's proposal. Each element's binding energies are tied to one measured line, so the functionals' agreement on their size shows little, and it's their changes between members that test them. The runs have a frozen core, and on our test molecules r²SCAN's 2p shifts of Al, Si, P and S were on average 6 to 7% larger than all-electron PySCF's, by up to 0.6 eV, and some metals' were off by as large a share or more. A small shift whose initial- and final-state parts nearly cancel can be off by a larger one. A member with unlike atoms of an element gives the sort that its note names. Unless the quantity names an element, that atom can be of another element from one member to the next, as the one that binds comes first. Outside metals each face has its own zero, its vacuum level, so a change of binding energy between faces includes that of their potentials, and spectra wouldn't show it as it stands. Members can differ in their site and coverage, and their own records have the known errors."], "members": [{"member": "NEtMe", "note": "1s of O in C9H24N3O3Zr, bonded to O and C; its own record has a doubt; its sort is unchecked against measurements. Its energy was slow to settle, probably as electrons drifted into a level that the hole pulls down, so every functional's value may include some or all of that transfer.", "HSE06": 538.62, "PBEsol": 538.56}, {"member": "NMe₂", "note": "1s of O in C6H18N3O3Zr, bonded to O and C; its own record has a doubt; its sort is unchecked against measurements. Its energy was slow to settle, probably as electrons drifted into a level that the hole pulls down, so every functional's value may include some or all of that transfer.", "HSE06": 539.02, "PBEsol": 538.89}]}, {"quantity": "N 1s binding energy from the clean face's vacuum level, in eV", "methods_and_checks": ["Plane-wave PAW DFT in VASP 6.6.1, as the difference of total energies with and without a core hole, corrected on a surface for the hole's periodic images. Each functional takes the same structure, which r²SCAN+rVV10 in our DFT code relaxed, mostly from a learned potential's proposal. Each element's binding energies are tied to one measured line, so the functionals' agreement on their size shows little, and it's their changes between members that test them. The runs have a frozen core, and on our test molecules r²SCAN's 2p shifts of Al, Si, P and S were on average 6 to 7% larger than all-electron PySCF's, by up to 0.6 eV, and some metals' were off by as large a share or more. A small shift whose initial- and final-state parts nearly cancel can be off by a larger one. A member with unlike atoms of an element gives the sort that its note names. Unless the quantity names an element, that atom can be of another element from one member to the next, as the one that binds comes first. Outside metals each face has its own zero, its vacuum level, so a change of binding energy between faces includes that of their potentials, and spectra wouldn't show it as it stands. Members can differ in their site and coverage, and their own records have the known errors."], "members": [{"member": "NEtMe", "note": "1s of N in C9H24N3O3Zr, bonded to 2 C and Zr; its sort is unchecked against measurements", "r²SCAN": 402.81, "HSE06": 402.84, "PBEsol": 403.0}, {"member": "NMe₂", "note": "1s of N in C6H18N3O3Zr, bonded to 2 C and Zr; its own record has a doubt; its sort is unchecked against measurements", "r²SCAN": 403.34, "HSE06": 403.38, "PBEsol": 403.49}], "agreement": {"margin": 0.1, "all methods": {"on_each_member's_sign": {"agree": 2, "disagree": 0}, "on_each_pair's_order": {"agree": 1, "disagree": 0}}, "HSE06 against r²SCAN": {"on_each_member's_sign": {"agree": 2, "disagree": 0}, "on_each_pair's_order": {"agree": 1, "disagree": 0}, "mean_difference": 0.035, "mean_absolute_difference_as_percent_of_the_mean_size": 0.0, "mean_absolute_difference_in_changes_between_members_as_percent_of_their_mean_size": 1.9}, "PBEsol against r²SCAN": {"on_each_member's_sign": {"agree": 2, "disagree": 0}, "on_each_pair's_order": {"agree": 1, "disagree": 0}, "mean_difference": 0.17, "mean_absolute_difference_as_percent_of_the_mean_size": 0.0, "mean_absolute_difference_in_changes_between_members_as_percent_of_their_mean_size": 7.5}}}, {"quantity": "C 1s binding energy from the clean face's vacuum level, in eV", "methods_and_checks": ["Plane-wave PAW DFT in VASP 6.6.1, as the difference of total energies with and without a core hole, corrected on a surface for the hole's periodic images. Each functional takes the same structure, which r²SCAN+rVV10 in our DFT code relaxed, mostly from a learned potential's proposal. Each element's binding energies are tied to one measured line, so the functionals' agreement on their size shows little, and it's their changes between members that test them. The runs have a frozen core, and on our test molecules r²SCAN's 2p shifts of Al, Si, P and S were on average 6 to 7% larger than all-electron PySCF's, by up to 0.6 eV, and some metals' were off by as large a share or more. A small shift whose initial- and final-state parts nearly cancel can be off by a larger one. A member with unlike atoms of an element gives the sort that its note names. Unless the quantity names an element, that atom can be of another element from one member to the next, as the one that binds comes first. Outside metals each face has its own zero, its vacuum level, so a change of binding energy between faces includes that of their potentials, and spectra wouldn't show it as it stands. Members can differ in their site and coverage, and their own records have the known errors."], "members": [{"member": "NEtMe", "note": "1s of C in C9H24N3O3Zr, bonded to 3 H and N; its sort is unchecked against measurements", "r²SCAN": 290.7, "HSE06": 290.71, "PBEsol": 290.66}, {"member": "NMe₂", "note": "1s of C in C6H18N3O3Zr, bonded to 3 H and N; its own record has a doubt; its sort is unchecked against measurements", "r²SCAN": 290.87, "HSE06": 290.89, "PBEsol": 290.83}], "agreement": {"margin": 0.1, "all methods": {"on_each_member's_sign": {"agree": 2, "disagree": 0}, "on_each_pair's_order": {"agree": 1, "disagree": 0}}, "HSE06 against r²SCAN": {"on_each_member's_sign": {"agree": 2, "disagree": 0}, "on_each_pair's_order": {"agree": 1, "disagree": 0}, "mean_difference": 0.015, "mean_absolute_difference_as_percent_of_the_mean_size": 0.0, "mean_absolute_difference_in_changes_between_members_as_percent_of_their_mean_size": 5.9}, "PBEsol against r²SCAN": {"on_each_member's_sign": {"agree": 2, "disagree": 0}, "on_each_pair's_order": {"agree": 1, "disagree": 0}, "mean_difference": -0.04, "mean_absolute_difference_as_percent_of_the_mean_size": 0.0, "mean_absolute_difference_in_changes_between_members_as_percent_of_their_mean_size": 0.0}}}, {"quantity": "shift from the substrate's own line, of a surface atom that the species has changed, in eV", "methods_and_checks": ["Plane-wave PAW DFT in VASP 6.6.1, as the difference of total energies with and without a core hole, corrected on a surface for the hole's periodic images. Each functional takes the same structure, which r²SCAN+rVV10 in our DFT code relaxed, mostly from a learned potential's proposal. Each element's binding energies are tied to one measured line, so the functionals' agreement on their size shows little, and it's their changes between members that test them. The runs have a frozen core, and on our test molecules r²SCAN's 2p shifts of Al, Si, P and S were on average 6 to 7% larger than all-electron PySCF's, by up to 0.6 eV, and some metals' were off by as large a share or more. A small shift whose initial- and final-state parts nearly cancel can be off by a larger one. A member with unlike atoms of an element gives the sort that its note names. Unless the quantity names an element, that atom can be of another element from one member to the next, as the one that binds comes first. Outside metals each face has its own zero, its vacuum level, so a change of binding energy between faces includes that of their potentials, and spectra wouldn't show it as it stands. Members can differ in their site and coverage, and their own records have the known errors."], "members": [{"member": "NEtMe", "note": "1s of surface O bonded to Si, and to Zr of the species; its sort is unchecked against measurements", "r²SCAN": -1.86, "HSE06": -1.85, "PBEsol": -1.79}, {"member": "NMe₂", "note": "1s of surface O bonded to Si, and to Zr of the species; its own record has a doubt; its sort is unchecked against measurements", "r²SCAN": -1.62, "HSE06": -1.61, "PBEsol": -1.56}], "agreement": {"margin": 0.1, "all methods": {"on_each_member's_sign": {"agree": 2, "disagree": 0}, "on_each_pair's_order": {"agree": 1, "disagree": 0}}, "HSE06 against r²SCAN": {"on_each_member's_sign": {"agree": 2, "disagree": 0}, "on_each_pair's_order": {"agree": 1, "disagree": 0}, "mean_difference": 0.01, "mean_absolute_difference_as_percent_of_the_mean_size": 0.6, "mean_absolute_difference_in_changes_between_members_as_percent_of_their_mean_size": 0.0}, "PBEsol against r²SCAN": {"on_each_member's_sign": {"agree": 2, "disagree": 0}, "on_each_pair's_order": {"agree": 1, "disagree": 0}, "mean_difference": 0.065, "mean_absolute_difference_as_percent_of_the_mean_size": 3.7, "mean_absolute_difference_in_changes_between_members_as_percent_of_their_mean_size": 4.2}}}]}